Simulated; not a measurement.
{"material": "Ag on ZnO(0001)", "family": "contacts to zinc oxide and gallium oxide", "design": {"semiconductor": "ZnO", "face": "(0001)", "contact": "Ag"}, "name": "Ag on ZnO(0001)", "semiconductor": "ZnO", "semiconductor_face": "(0001)", "contact": "Ag", "contact_structure": "fcc", "contact_space_group": "Fm-3m", "spin": "none, so any magnetic order is left out", "terminating_element": null, "segregated_element": null, "method": "Periodic cells of alternating semiconductor and contact, each with two interfaces and its own orientation of the contact, which takes the strain. The learned potential PET-MAD chose each cell's endings and arrangement. Our DFT code then relaxed all but the semiconductor's middle in r²SCAN (PAW, 480 eV). A barrier joins r²SCAN's Fermi level to the bulk's HSE06 band edges through the electrostatic potential in that middle, with spin–orbit coupling in the valence edge. It is the named face's, and the interface energy is the mean of that face's and the opposite one's. The interface energy is against the bulk semiconductor and the strained contact, whose strain energy is the learned potential's, at the chemical potentials given, which are in the middle of any range that is left free, and against the pure element for any added atoms. That with no reservoir has each cell at the potentials that favour it least, of those that the two crystals allow. A relaxation has settled once its forces are under 0.12 eV/Å and the next step promises under 0.03 eV, or once they are under 0.35 eV/Å and two steps have gained under 0.03 eV.", "check_against_measurements": {"summary": "This method failed its comparison with measurements on such contacts. Against published electron barriers of 28 contacts on ZnO and β-Ga₂O₃, it was 0.57 eV off (root mean square), and 0.28 eV too low on average. The difference between two contacts was 0.75 eV off, which is worse than the 0.25 eV of predicting none, as it makes barriers vary with the metal far more than measured ones do. Compounds and interface energies are unchecked. That comparison came before the search was made to favour stoichiometric faces, and a rerun of most of its cases was still worse than predicting none. The calculated gaps of ZnO and β-Ga₂O₃ are only 2.50 and 4.19 eV, against a measured 3.35 (as quoted in Allen's thesis, University of Canterbury, 2008) and 4.88 (as quoted by Mock et al., Physical Review B 96, 245205, 2017), so hole barriers are probably too low. So these values are this method's, and aren't known to be a real contact's.", "properties": {}}, "notes": ["on this polar face the barrier is rough, as the potential's slope in the semiconductor's middle is followed in a straight line to the face", "every interface is clean and at 0 K; the search lets the outer 3 to 4 Å of each crystal mix, which for a reactive metal can take up most or all of the contact, as that may be only 11 Å thick", "the search is short and can miss the lowest arrangement, and the barriers have no image lowering or band bending", "the k-mesh is shifted to leave out the zone's centre, so states at a band's very edge aren't sampled; a negative barrier means that the Fermi level lies in the band, and its size is rough", "VASP supplied the band edges' small steps from the k-mesh to the true extrema, and the spin–orbit shift", "in choosing the cells, any more or less O than a stoichiometric face has was priced at whichever end of the semiconductor's range of chemical potentials favours it least", "the search could add or remove outer atoms, so the element that meets the contact needn't be the one that usually ends this face"], "caution": "Some of these results are doubtful; see the notes after them.", "electron_barrier_eV": -0.0, "hole_barrier_eV": 2.5, "hse06_band_gap_eV": 2.5, "interface_energy_J_per_m2": 1.08, "interface_energy_with_no_reservoir_J_per_m2": 1.08, "values_are": "means over the cells", "cells_without_a_result": 0, "barrier_standard_error_eV": 0.14, "barrier_standard_error_is": "from the 0.27 eV by which such a contact's cells usually scatter", "chemical_potentials_against_the_elements_eV": {"Zn": -1.64, "O": -1.64, "Ag": 0.0}, "cells": [{"contact_face": "(111)", "contact_strains_percent": [-1.6, -1.6], "area_angstrom2": 63.6, "formula": "Ag54O63Zn63", "electron_barrier_eV": 0.09, "hole_barrier_eV": 2.41, "interface_energy_J_per_m2": 1.06, "rough_electron_barrier_at_the_opposite_face_eV": 0.98, "k_mesh": [4, 4, 1], "largest_force_eV_per_angstrom": 0.077, "relaxation_settled": true, "thickest_mixed_layer_angstrom": 0.0, "contact_atoms": 54, "contact_atoms_over_3.6_angstrom_from_the_semiconductors": 36, "structure_from_the_learned_potential": {"lattice_angstrom": [[-1.619, 8.415, 0.0], [-6.478, -5.61, 0.0], [-3.079, 1.347, 38.11]], "species": ["Ag", "Ag", "Ag", "Ag", "Ag", "Ag", "Ag", "Ag", "Ag", "Ag", "Ag", "Ag", "Ag", "Ag", "Ag", "Ag", "Ag", "Ag", "O", "O", "O", "O", "O", "O", "O", "Zn", "Zn", "Zn", "Zn", "Zn", "Zn", "Zn", "O", "O", "O", "O", "O", "O", "O", "Zn", "Zn", "Zn", "Zn", "Zn", "Zn", "Zn", "O", "O", "O", "O", "O", "O", "O", "Zn", "Zn", "Zn", "Zn", "Zn", "Zn", "Zn", "O", "O", "O", "O", "O", "O", "O", "Zn", "Zn", "Zn", "Zn", "Zn", "Zn", "Zn", "O", "O", "O", "O", "O", "O", "O", "Zn", "Zn", "Zn", "Zn", "Zn", "Zn", "Zn", "O", "O", "O", "O", "O", "O", "O", "Zn", "Zn", "Zn", "Zn", "Zn", "Zn", "Zn", "O", "O", "O", "O", "O", "O", "O", "Zn", "Zn", "Zn", "Zn", "Zn", "Zn", "Zn", "O", "O", "O", "O", "O", "O", "O", "Zn", "Zn", "Zn", "Zn", "Zn", "Zn", "Zn", "O", "O", "O", "O", "O", "O", "O", "Zn", "Zn", "Zn", "Zn", "Zn", "Zn", "Zn", "Ag", "Ag", "Ag", "Ag", "Ag", "Ag", "Ag", "Ag", "Ag", "Ag", "Ag", "Ag", "Ag", "Ag", "Ag", "Ag", "Ag", "Ag", "Ag", "Ag", "Ag", "Ag", "Ag", "Ag", "Ag", "Ag", "Ag", "Ag", "Ag", "Ag", "Ag", "Ag", "Ag", "Ag", "Ag", "Ag"], "cartesian_positions_angstrom": [[-6.712, -1.382, -15.264], [-4.558, 0.508, -15.262], [-3.989, -2.29, -15.247], [-7.242, 1.446, -15.244], [-5.098, 3.332, -15.228], [-2.911, 5.161, -15.221], [-2.413, 2.354, -15.227], [-1.836, -0.441, -15.232], [-6.174, -4.162, -15.233], [-5.11, -1.063, -12.93], [-5.597, 1.783, -12.899], [-1.269, 5.515, -12.892], [-0.844, 2.69, -12.898], [-2.94, 0.737, -12.895], [-4.582, -3.808, -12.878], [-0.208, -0.101, -12.899], [-3.966, 6.381, -12.874], [-3.49, 3.608, -12.829], [-6.475, -0.002, -10.79], [-4.846, 2.803, -10.779], [-4.854, -2.808, -10.756], [-3.243, 5.615, -10.751], [-3.238, 0.011, -10.724], [-1.607, 2.812, -10.724], [-1.619, 8.409, -10.666], [-4.856, -0.934, -10.115], [-4.856, 4.672, -10.114], [-1.615, 4.678, -10.113], [-6.471, 1.859, -10.116], [-3.232, 1.879, -10.104], [-6.466, -3.741, -10.1], [-1.626, -0.932, -10.097], [-4.858, -0.933, -8.145], [-4.856, 4.674, -8.14], [-1.618, 4.681, -8.14], [-6.468, 1.867, -8.141], [-3.236, 1.878, -8.13], [-6.471, -3.735, -8.124], [-1.623, -0.936, -8.121], [-8.093, 2.803, -7.518], [-3.24, 0.006, -7.51], [-4.852, -2.802, -7.51], [-3.239, 5.609, -7.508], [-1.615, 2.809, -7.51], [-6.476, 0.0, -7.509], [-4.858, 2.806, -7.507], [-4.856, -2.802, -5.532], [-6.476, 0.001, -5.533], [-3.24, 0.003, -5.532], [-4.858, 2.807, -5.53], [0.002, 0.0, -5.535], [-1.618, 2.807, -5.531], [-3.238, 5.61, -5.53], [-6.476, -3.741, -4.911], [-1.619, 4.675, -4.908], [-4.857, -0.934, -4.908], [-6.478, 1.87, -4.909], [-1.618, -0.933, -4.911], [-3.238, 1.871, -4.909], [-4.858, 4.675, -4.908], [-6.478, -3.74, -2.929], [-1.619, 4.675, -2.929], [-4.858, -0.935, -2.929], [-6.478, 1.87, -2.929], [-1.619, -0.935, -2.929], [-3.239, 1.87, -2.929], [-4.858, 4.675, -2.929], [-4.858, -2.805, -2.296], [-6.478, 0.0, -2.296], [-3.239, 0.0, -2.296], [-4.858, 2.805, -2.296], [0.0, 0.0, -2.296], [-1.619, 2.805, -2.296], [-3.239, 5.61, -2.296], [-4.858, -2.805, -0.316], [-6.478, 0.0, -0.316], [-3.239, 0.0, -0.316], [-4.858, 2.805, -0.316], [0.0, 0.0, -0.316], [-1.619, 2.805, -0.316], [-3.239, 5.61, -0.316], [-6.478, -3.74, 0.316], [-1.619, 4.675, 0.316], [-4.858, -0.935, 0.316], [-6.478, 1.87, 0.316], [-1.619, -0.935, 0.316], [-3.239, 1.87, 0.316], [-4.858, 4.675, 0.316], [-6.478, -3.74, 2.296], [-1.619, 4.675, 2.296], [-4.858, -0.935, 2.296], [-6.478, 1.87, 2.296], [-1.619, -0.935, 2.296], [-3.239, 1.87, 2.296], [-4.858, 4.675, 2.296], [-4.858, -2.805, 2.929], [-6.478, 0.0, 2.929], [-3.239, 0.0, 2.929], [-4.858, 2.805, 2.929], [0.0, 0.0, 2.929], [-1.619, 2.805, 2.929], [-3.239, 5.61, 2.929], [-4.858, -2.806, 4.915], [-6.479, 0.0, 4.916], [-3.24, -0.001, 4.916], [-4.859, 2.806, 4.916], [-0.003, -0.001, 4.914], [-1.62, 2.806, 4.914], [-3.24, 5.61, 4.919], [-6.479, -3.741, 5.519], [-1.62, 4.674, 5.525], [-4.86, -0.937, 5.521], [-6.48, 1.87, 5.52], [-1.621, -0.935, 5.527], [-3.239, 1.869, 5.521], [-4.86, 4.673, 5.527], [-6.48, -3.741, 7.509], [-3.236, 1.867, 7.514], [-6.48, 1.873, 7.514], [-4.863, -0.94, 7.514], [-1.617, 4.673, 7.522], [-1.623, -0.932, 7.524], [-4.861, 4.67, 7.525], [-3.239, 5.608, 8.105], [-3.251, -0.001, 8.113], [-4.857, 2.794, 8.112], [-6.475, 0.006, 8.111], [-4.868, -2.808, 8.118], [-6.477, -5.605, 8.118], [-1.618, 2.799, 8.118], [-3.238, 5.609, 10.11], [-1.615, 2.805, 10.111], [-4.867, -2.82, 10.113], [-6.486, -5.603, 10.113], [-6.469, 0.024, 10.11], [-3.273, -0.005, 10.113], [-4.846, 2.779, 10.112], [-4.858, 4.646, 10.72], [-1.648, -0.921, 10.724], [-1.596, 4.687, 10.739], [-4.887, -0.959, 10.803], [-6.485, 1.892, 10.808], [-3.22, 1.859, 10.807], [-6.487, -3.743, 10.843], [-6.009, -2.194, 13.159], [-7.075, 3.411, 13.161], [-4.413, 2.483, 13.179], [-1.677, 1.528, 13.161], [-6.543, 0.57, 13.183], [-3.814, -0.311, 13.197], [-2.263, 4.316, 13.267], [-4.928, 5.319, 13.274], [-2.729, 7.124, 13.279], [-6.541, -3.761, 15.604], [-4.924, 0.915, 15.625], [-5.464, 3.719, 15.635], [-7.083, -0.959, 15.634], [-7.606, 1.85, 15.642], [-2.77, 2.767, 15.64], [-4.392, -1.878, 15.643], [-2.221, -0.02, 15.641], [-3.304, 5.586, 15.686], [-5.466, -0.642, 18.051], [-1.144, 3.093, 18.042], [-4.927, -3.45, 18.042], [-3.307, 1.222, 18.054], [-0.606, 0.293, 18.042], [-6.002, 2.162, 18.052], [-2.77, -1.579, 18.062], [-1.682, 5.902, 18.059], [-3.845, 4.025, 18.062], [-6.001, -2.201, 20.466], [-1.688, 1.54, 20.464], [-7.091, 3.413, 20.462], [-3.847, -0.336, 20.473], [-2.77, 7.147, 20.459], [-6.542, 0.608, 20.464], [-4.93, 5.27, 20.467], [-2.22, 4.34, 20.463], [-4.387, 2.471, 20.474]]}, "structure_relaxed_in_r2scan": {"lattice_angstrom": [[-1.619, 8.415, 0.0], [-6.478, -5.61, 0.0], [-3.065, 1.388, 38.079]], "species": ["Ag", "Ag", "Ag", "Ag", "Ag", "Ag", "Ag", "Ag", "Ag", "Ag", "Ag", "Ag", "Ag", "Ag", "Ag", "Ag", "Ag", "Ag", "O", "O", "O", "O", "O", "O", "O", "Zn", "Zn", "Zn", "Zn", "Zn", "Zn", "Zn", "O", "O", "O", "O", "O", "O", "O", "Zn", "Zn", "Zn", "Zn", "Zn", "Zn", "Zn", "O", "O", "O", "O", "O", "O", "O", "Zn", "Zn", "Zn", "Zn", "Zn", "Zn", "Zn", "O", "O", "O", "O", "O", "O", "O", "Zn", "Zn", "Zn", "Zn", "Zn", "Zn", "Zn", "O", "O", "O", "O", "O", "O", "O", "Zn", "Zn", "Zn", "Zn", "Zn", "Zn", "Zn", "O", "O", "O", "O", "O", "O", "O", "Zn", "Zn", "Zn", "Zn", "Zn", "Zn", "Zn", "O", "O", "O", "O", "O", "O", "O", "Zn", "Zn", "Zn", "Zn", "Zn", "Zn", "Zn", "O", "O", "O", "O", "O", "O", "O", "Zn", "Zn", "Zn", "Zn", "Zn", "Zn", "Zn", "O", "O", "O", "O", "O", "O", "O", "Zn", "Zn", "Zn", "Zn", "Zn", "Zn", "Zn", "Ag", "Ag", "Ag", "Ag", "Ag", "Ag", "Ag", "Ag", "Ag", "Ag", "Ag", "Ag", "Ag", "Ag", "Ag", "Ag", "Ag", "Ag", "Ag", "Ag", "Ag", "Ag", "Ag", "Ag", "Ag", "Ag", "Ag", "Ag", "Ag", "Ag", "Ag", "Ag", "Ag", "Ag", "Ag", "Ag"], "cartesian_positions_angstrom": [[-6.713, -1.376, -15.276], [-4.553, 0.511, -15.279], [-3.986, -2.288, -15.258], [-7.234, 1.45, -15.258], [-5.096, 3.336, -15.244], [-2.909, 5.166, -15.233], [-2.414, 2.359, -15.245], [-1.832, -0.439, -15.246], [-6.174, -4.155, -15.246], [-5.107, -1.061, -12.944], [-5.593, 1.786, -12.9], [-1.264, 5.518, -12.892], [-0.835, 2.69, -12.9], [-2.94, 0.739, -12.899], [-4.578, -3.812, -12.881], [-0.207, -0.105, -12.905], [-3.972, 6.38, -12.876], [-3.477, 3.607, -12.84], [-6.484, -0.003, -10.774], [-4.849, 2.8, -10.765], [-4.859, -2.816, -10.742], [-3.252, 5.613, -10.739], [-3.236, 0.007, -10.711], [-1.617, 2.814, -10.714], [-1.62, 8.412, -10.657], [-4.861, -0.936, -10.129], [-4.862, 4.668, -10.113], [-1.623, 4.68, -10.114], [-6.473, 1.859, -10.115], [-3.238, 1.875, -10.106], [-6.475, -3.737, -10.098], [-1.625, -0.936, -10.094], [-4.861, -0.935, -8.141], [-4.859, 4.671, -8.128], [-1.621, 4.679, -8.129], [-6.472, 1.865, -8.128], [-3.239, 1.875, -8.12], [-6.476, -3.737, -8.111], [-1.624, -0.937, -8.108], [-8.094, 2.802, -7.518], [-3.245, 0.003, -7.515], [-4.855, -2.801, -7.514], [-3.241, 5.607, -7.51], [-1.619, 2.809, -7.512], [-6.477, -0.003, -7.514], [-4.86, 2.804, -7.509], [-4.856, -2.803, -5.528], [-6.477, -0.001, -5.53], [-3.241, 0.001, -5.528], [-4.859, 2.805, -5.525], [0.001, -0.001, -5.529], [-1.619, 2.806, -5.526], [-3.239, 5.608, -5.525], [-6.476, -3.741, -4.914], [-1.619, 4.675, -4.912], [-4.858, -0.935, -4.911], [-6.478, 1.869, -4.912], [-1.62, -0.934, -4.915], [-3.238, 1.87, -4.912], [-4.858, 4.675, -4.911], [-6.478, -3.74, -2.929], [-1.619, 4.675, -2.929], [-4.858, -0.935, -2.929], [-6.478, 1.87, -2.929], [-1.619, -0.935, -2.929], [-3.239, 1.87, -2.929], [-4.858, 4.675, -2.929], [-4.858, -2.805, -2.296], [-6.478, 0.0, -2.296], [-3.239, 0.0, -2.296], [-4.858, 2.805, -2.296], [0.0, 0.0, -2.296], [-1.619, 2.805, -2.296], [-3.239, 5.61, -2.296], [-4.858, -2.805, -0.316], [-6.478, 0.0, -0.316], [-3.239, 0.0, -0.316], [-4.858, 2.805, -0.316], [0.0, 0.0, -0.316], [-1.619, 2.805, -0.316], [-3.239, 5.61, -0.316], [-6.478, -3.74, 0.316], [-1.619, 4.675, 0.316], [-4.858, -0.935, 0.316], [-6.478, 1.87, 0.316], [-1.619, -0.935, 0.316], [-3.239, 1.87, 0.316], [-4.858, 4.675, 0.316], [-6.478, -3.74, 2.296], [-1.619, 4.675, 2.296], [-4.858, -0.935, 2.296], [-6.478, 1.87, 2.296], [-1.619, -0.935, 2.296], [-3.239, 1.87, 2.296], [-4.858, 4.675, 2.296], [-4.858, -2.805, 2.929], [-6.478, 0.0, 2.929], [-3.239, 0.0, 2.929], [-4.858, 2.805, 2.929], [0.0, 0.0, 2.929], [-1.619, 2.805, 2.929], [-3.239, 5.61, 2.929], [-4.857, -2.808, 4.908], [-6.479, -0.001, 4.908], [-3.239, -0.002, 4.909], [-4.858, 2.805, 4.909], [-0.004, -0.002, 4.908], [-1.62, 2.806, 4.907], [-3.24, 5.609, 4.913], [-6.479, -3.741, 5.528], [-1.62, 4.673, 5.537], [-4.86, -0.938, 5.529], [-6.479, 1.87, 5.528], [-1.621, -0.935, 5.539], [-3.238, 1.868, 5.529], [-4.86, 4.673, 5.539], [-6.481, -3.741, 7.505], [-3.237, 1.866, 7.509], [-6.48, 1.873, 7.508], [-4.865, -0.94, 7.51], [-1.618, 4.671, 7.521], [-1.623, -0.933, 7.524], [-4.862, 4.671, 7.525], [-3.238, 5.608, 8.133], [-3.253, -0.0, 8.137], [-4.856, 2.792, 8.134], [-6.475, 0.008, 8.133], [-4.871, -2.807, 8.144], [-6.474, -5.603, 8.143], [-1.618, 2.796, 8.146], [-3.237, 5.608, 10.132], [-1.616, 2.801, 10.126], [-4.871, -2.819, 10.127], [-6.483, -5.604, 10.125], [-6.47, 0.026, 10.116], [-3.274, -0.006, 10.123], [-4.845, 2.781, 10.119], [-4.861, 4.647, 10.724], [-1.646, -0.919, 10.729], [-1.59, 4.682, 10.75], [-4.89, -0.957, 10.827], [-6.48, 1.893, 10.838], [-3.222, 1.857, 10.839], [-6.489, -3.748, 10.876], [-6.026, -2.212, 13.148], [-7.085, 3.389, 13.166], [-4.425, 2.456, 13.204], [-1.688, 1.503, 13.164], [-6.541, 0.541, 13.192], [-3.812, -0.338, 13.216], [-2.279, 4.292, 13.28], [-4.944, 5.298, 13.293], [-2.727, 7.097, 13.294], [-6.549, -3.782, 15.595], [-4.933, 0.897, 15.629], [-5.472, 3.7, 15.64], [-7.089, -0.979, 15.63], [-7.611, 1.834, 15.639], [-2.778, 2.746, 15.64], [-4.401, -1.899, 15.645], [-2.228, -0.04, 15.634], [-3.309, 5.568, 15.683], [-5.458, -0.634, 18.04], [-1.144, 3.105, 18.029], [-4.93, -3.438, 18.028], [-3.301, 1.232, 18.044], [-0.601, 0.303, 18.025], [-5.996, 2.173, 18.04], [-2.762, -1.571, 18.049], [-1.673, 5.912, 18.045], [-3.845, 4.039, 18.055], [-5.995, -2.173, 20.432], [-1.678, 1.569, 20.426], [-7.08, 3.439, 20.425], [-3.834, -0.309, 20.434], [-2.758, 7.176, 20.421], [-6.529, 0.636, 20.425], [-4.926, 5.299, 20.434], [-2.213, 4.37, 20.428], [-4.378, 2.499, 20.435]]}}, {"contact_face": "(100)", "contact_strains_percent": [-2.4, -3.4], "area_angstrom2": 63.6, "formula": "Ag56O63Zn63", "electron_barrier_eV": 0.04, "hole_barrier_eV": 2.46, "interface_energy_J_per_m2": 1.04, "rough_electron_barrier_at_the_opposite_face_eV": 1.12, "k_mesh": [6, 2, 1], "largest_force_eV_per_angstrom": 0.07, "relaxation_settled": true, "thickest_mixed_layer_angstrom": 0.0, "contact_atoms": 56, "contact_atoms_over_3.6_angstrom_from_the_semiconductors": 40, "structure_from_the_learned_potential": {"lattice_angstrom": [[0.0, 5.61, 0.0], [-11.336, -2.805, 0.0], [-2.196, 0.34, 38.74]], "species": ["Ag", "Ag", "Ag", "Ag", "Ag", "Ag", "Ag", "Ag", "Ag", "Ag", "Ag", "Ag", "Ag", "Ag", "Ag", "Ag", "O", "O", "O", "O", "O", "O", "O", "Zn", "Zn", "Zn", "Zn", "Zn", "Zn", "Zn", "O", "O", "O", "O", "O", "O", "O", "Zn", "Zn", "Zn", "Zn", "Zn", "Zn", "Zn", "O", "O", "O", "O", "O", "O", "O", "Zn", "Zn", "Zn", "Zn", "Zn", "Zn", "Zn", "O", "O", "O", "O", "O", "O", "O", "Zn", "Zn", "Zn", "Zn", "Zn", "Zn", "Zn", "O", "O", "O", "O", "O", "O", "O", "Zn", "Zn", "Zn", "Zn", "Zn", "Zn", "Zn", "O", "O", "O", "O", "O", "O", "O", "Zn", "Zn", "Zn", "Zn", "Zn", "Zn", "Zn", "O", "O", "O", "O", "O", "O", "O", "Zn", "Zn", "Zn", "Zn", "Zn", "Zn", "Zn", "O", "O", "O", "O", "O", "O", "O", "Zn", "Zn", "Zn", "Zn", "Zn", "Zn", "Zn", "O", "O", "O", "O", "O", "O", "O", "Zn", "Zn", "Zn", "Zn", "Zn", "Zn", "Zn", "Ag", "Ag", "Ag", "Ag", "Ag", "Ag", "Ag", "Ag", "Ag", "Ag", "Ag", "Ag", "Ag", "Ag", "Ag", "Ag", "Ag", "Ag", "Ag", "Ag", "Ag", "Ag", "Ag", "Ag", "Ag", "Ag", "Ag", "Ag", "Ag", "Ag", "Ag", "Ag", "Ag", "Ag", "Ag", "Ag", "Ag", "Ag", "Ag", "Ag"], "cartesian_positions_angstrom": [[-8.164, -1.248, -14.962], [-10.997, 1.552, -14.96], [-8.164, 1.55, -14.958], [-2.496, 4.358, -14.967], [-5.332, -1.252, -14.966], [-10.995, -1.247, -14.964], [-2.494, 1.554, -14.967], [-5.331, 1.549, -14.962], [-9.569, 2.968, -12.831], [-6.723, 0.155, -12.878], [-9.595, 0.159, -12.88], [-3.867, 0.153, -12.871], [-1.123, 2.965, -12.874], [-3.958, 2.959, -12.861], [-1.04, 0.162, -12.854], [-6.768, 2.963, -12.835], [-8.098, 2.806, -10.798], [0.008, 5.61, -10.77], [-4.865, 2.804, -10.748], [-3.236, -0.004, -10.707], [-1.62, 2.799, -10.69], [-6.478, -0.011, -10.67], [-9.715, -0.012, -10.666], [-9.714, 1.862, -10.115], [-6.481, 1.862, -10.114], [-8.097, -0.96, -10.108], [-1.614, 4.669, -10.111], [-3.244, 1.862, -10.108], [-11.337, -0.954, -10.106], [-4.855, -0.95, -10.106], [-9.713, 1.877, -8.139], [-6.481, 1.876, -8.137], [-1.614, 4.679, -8.131], [-3.243, 1.872, -8.127], [-8.096, -0.941, -8.124], [-11.336, -0.938, -8.123], [-4.855, -0.937, -8.124], [-9.716, 0.001, -7.521], [-6.478, 0.001, -7.52], [-1.621, 2.806, -7.516], [-3.237, 0.001, -7.513], [-4.861, 2.805, -7.507], [-11.333, 2.805, -7.504], [-8.098, 2.804, -7.502], [-9.716, 0.002, -5.535], [-6.478, 0.002, -5.534], [-8.097, 2.805, -5.524], [-3.238, 0.001, -5.53], [-4.859, 2.805, -5.527], [0.001, -0.0, -5.525], [-1.619, 2.806, -5.532], [0.0, 1.872, -4.913], [-8.097, -0.933, -4.913], [-9.717, 1.867, -4.909], [-4.859, -0.934, -4.912], [-6.477, 1.868, -4.91], [-1.621, 4.674, -4.911], [-3.238, 1.87, -4.912], [0.0, 1.87, -2.929], [-8.097, -0.935, -2.929], [-9.716, 1.87, -2.929], [-4.858, -0.935, -2.929], [-6.478, 1.87, -2.929], [-1.619, 4.675, -2.929], [-3.239, 1.87, -2.929], [-9.716, 0.0, -2.296], [-6.478, 0.0, -2.296], [-8.097, 2.805, -2.296], [-3.239, 0.0, -2.296], [-4.858, 2.805, -2.296], [0.0, 0.0, -2.296], [-1.619, 2.805, -2.296], [-9.716, 0.0, -0.316], [-6.478, 0.0, -0.316], [-8.097, 2.805, -0.316], [-3.239, 0.0, -0.316], [-4.858, 2.805, -0.316], [0.0, 0.0, -0.316], [-1.619, 2.805, -0.316], [0.0, 1.87, 0.316], [-8.097, -0.935, 0.316], [-9.716, 1.87, 0.316], [-4.858, -0.935, 0.316], [-6.478, 1.87, 0.316], [-1.619, 4.675, 0.316], [-3.239, 1.87, 0.316], [0.0, 1.87, 2.296], [-8.097, -0.935, 2.296], [-9.716, 1.87, 2.296], [-4.858, -0.935, 2.296], [-6.478, 1.87, 2.296], [-1.619, 4.675, 2.296], [-3.239, 1.87, 2.296], [-9.716, 0.0, 2.929], [-6.478, 0.0, 2.929], [-8.097, 2.805, 2.929], [-3.239, 0.0, 2.929], [-4.858, 2.805, 2.929], [0.0, 0.0, 2.929], [-1.619, 2.805, 2.929], [-9.717, -0.003, 4.917], [-6.478, -0.001, 4.915], [-8.097, 2.802, 4.917], [-3.24, 0.0, 4.914], [-4.859, 2.801, 4.918], [-0.001, -0.001, 4.915], [-1.621, 2.801, 4.918], [-0.001, 1.866, 5.526], [-8.096, -0.938, 5.52], [-9.719, 1.867, 5.521], [-4.858, -0.937, 5.518], [-6.479, 1.866, 5.527], [-1.622, 4.672, 5.518], [-3.24, 1.866, 5.53], [-4.856, -0.937, 7.51], [-1.626, 4.672, 7.51], [-8.091, -0.939, 7.514], [-9.725, 1.866, 7.516], [-11.332, -0.942, 7.522], [-6.483, 1.863, 7.525], [-3.24, 1.861, 7.529], [-4.863, 2.807, 8.107], [-1.617, 2.807, 8.106], [-8.108, 2.802, 8.107], [-9.708, -0.004, 8.108], [-0.011, 5.6, 8.116], [-6.471, -0.011, 8.119], [-3.242, -0.013, 8.125], [-4.869, 2.805, 10.104], [-1.61, 2.805, 10.103], [-8.124, 2.797, 10.105], [-9.694, -0.01, 10.106], [-0.027, 5.592, 10.116], [-6.46, -0.018, 10.12], [-3.245, -0.021, 10.127], [-3.239, 1.867, 10.717], [-6.502, 1.864, 10.734], [-11.316, -0.942, 10.743], [-9.753, 1.855, 10.793], [-8.071, -0.951, 10.81], [-1.642, 4.652, 10.866], [-4.849, -0.958, 10.873], [-3.275, 0.487, 13.055], [-6.104, 0.482, 13.057], [-0.444, 0.483, 13.058], [-3.277, 3.313, 13.059], [-8.941, 0.479, 13.064], [-8.945, 3.285, 13.064], [-6.109, 3.302, 13.066], [-0.442, 3.3, 13.066], [-4.686, 1.892, 15.188], [-1.862, 1.892, 15.188], [-7.516, 1.887, 15.195], [-10.367, -0.918, 15.196], [-1.854, 4.7, 15.21], [-7.531, -0.916, 15.206], [-10.352, 1.888, 15.204], [-4.692, -0.909, 15.211], [-3.273, 3.293, 17.338], [-6.106, 3.292, 17.337], [-8.94, 3.291, 17.338], [-0.439, 0.489, 17.34], [-3.273, 0.491, 17.342], [-6.108, 0.489, 17.341], [-8.942, 0.486, 17.339], [-0.44, 3.292, 17.337], [-4.69, -0.914, 19.481], [-7.524, -0.916, 19.481], [-10.358, -0.915, 19.481], [-1.856, 1.891, 19.482], [-4.69, 1.892, 19.482], [-7.524, 1.891, 19.481], [-10.358, 1.891, 19.48], [-1.856, 4.697, 19.48], [-6.108, 0.488, 21.621], [-8.942, 0.488, 21.619], [-0.438, 3.295, 21.619], [-3.271, 3.295, 21.621], [-6.107, 3.293, 21.623], [-8.942, 3.292, 21.627], [-0.438, 0.489, 21.628], [-3.272, 0.489, 21.624]]}, "structure_relaxed_in_r2scan": {"lattice_angstrom": [[0.0, 5.61, 0.0], [-11.336, -2.805, 0.0], [-2.196, 0.342, 38.714]], "species": ["Ag", "Ag", "Ag", "Ag", "Ag", "Ag", "Ag", "Ag", "Ag", "Ag", "Ag", "Ag", "Ag", "Ag", "Ag", "Ag", "O", "O", "O", "O", "O", "O", "O", "Zn", "Zn", "Zn", "Zn", "Zn", "Zn", "Zn", "O", "O", "O", "O", "O", "O", "O", "Zn", "Zn", "Zn", "Zn", "Zn", "Zn", "Zn", "O", "O", "O", "O", "O", "O", "O", "Zn", "Zn", "Zn", "Zn", "Zn", "Zn", "Zn", "O", "O", "O", "O", "O", "O", "O", "Zn", "Zn", "Zn", "Zn", "Zn", "Zn", "Zn", "O", "O", "O", "O", "O", "O", "O", "Zn", "Zn", "Zn", "Zn", "Zn", "Zn", "Zn", "O", "O", "O", "O", "O", "O", "O", "Zn", "Zn", "Zn", "Zn", "Zn", "Zn", "Zn", "O", "O", "O", "O", "O", "O", "O", "Zn", "Zn", "Zn", "Zn", "Zn", "Zn", "Zn", "O", "O", "O", "O", "O", "O", "O", "Zn", "Zn", "Zn", "Zn", "Zn", "Zn", "Zn", "O", "O", "O", "O", "O", "O", "O", "Zn", "Zn", "Zn", "Zn", "Zn", "Zn", "Zn", "Ag", "Ag", "Ag", "Ag", "Ag", "Ag", "Ag", "Ag", "Ag", "Ag", "Ag", "Ag", "Ag", "Ag", "Ag", "Ag", "Ag", "Ag", "Ag", "Ag", "Ag", "Ag", "Ag", "Ag", "Ag", "Ag", "Ag", "Ag", "Ag", "Ag", "Ag", "Ag", "Ag", "Ag", "Ag", "Ag", "Ag", "Ag", "Ag", "Ag"], "cartesian_positions_angstrom": [[-8.164, -1.254, -14.964], [-10.997, 1.549, -14.959], [-8.164, 1.549, -14.958], [-2.496, 4.35, -14.961], [-5.331, -1.259, -14.963], [-10.997, -1.255, -14.964], [-2.496, 1.545, -14.962], [-5.331, 1.544, -14.96], [-9.567, 2.965, -12.837], [-6.72, 0.15, -12.89], [-9.595, 0.155, -12.894], [-3.859, 0.142, -12.873], [-1.127, 2.953, -12.88], [-3.967, 2.948, -12.862], [-1.031, 0.15, -12.857], [-6.775, 2.959, -12.843], [-8.097, 2.812, -10.784], [0.002, 5.616, -10.754], [-4.857, 2.81, -10.733], [-3.244, 0.001, -10.697], [-1.613, 2.804, -10.686], [-6.482, -0.007, -10.674], [-9.713, -0.008, -10.672], [-9.716, 1.863, -10.12], [-6.478, 1.865, -10.119], [-8.097, -0.956, -10.104], [-1.62, 4.672, -10.112], [-3.236, 1.866, -10.108], [-11.333, -0.95, -10.103], [-4.861, -0.946, -10.102], [-9.714, 1.876, -8.136], [-6.48, 1.876, -8.133], [-1.616, 4.679, -8.124], [-3.24, 1.873, -8.12], [-8.097, -0.939, -8.116], [-11.335, -0.936, -8.115], [-4.858, -0.935, -8.114], [-9.716, 0.004, -7.518], [-6.478, 0.004, -7.518], [-1.619, 2.808, -7.515], [-3.238, 0.002, -7.513], [-4.86, 2.805, -7.51], [-11.333, 2.805, -7.508], [-8.097, 2.804, -7.506], [-9.716, 0.002, -5.53], [-6.478, 0.002, -5.529], [-8.097, 2.804, -5.523], [-3.238, 0.001, -5.526], [-4.859, 2.805, -5.524], [0.001, -0.0, -5.524], [-1.619, 2.806, -5.527], [0.001, 1.872, -4.915], [-8.097, -0.933, -4.914], [-9.716, 1.869, -4.911], [-4.859, -0.933, -4.914], [-6.477, 1.869, -4.911], [-1.62, 4.675, -4.913], [-3.238, 1.871, -4.914], [0.0, 1.87, -2.929], [-8.097, -0.935, -2.929], [-9.716, 1.87, -2.929], [-4.858, -0.935, -2.929], [-6.478, 1.87, -2.929], [-1.619, 4.675, -2.929], [-3.239, 1.87, -2.929], [-9.716, 0.0, -2.296], [-6.478, 0.0, -2.296], [-8.097, 2.805, -2.296], [-3.239, 0.0, -2.296], [-4.858, 2.805, -2.296], [0.0, 0.0, -2.296], [-1.619, 2.805, -2.296], [-9.716, 0.0, -0.316], [-6.478, 0.0, -0.316], [-8.097, 2.805, -0.316], [-3.239, 0.0, -0.316], [-4.858, 2.805, -0.316], [0.0, 0.0, -0.316], [-1.619, 2.805, -0.316], [0.0, 1.87, 0.316], [-8.097, -0.935, 0.316], [-9.716, 1.87, 0.316], [-4.858, -0.935, 0.316], [-6.478, 1.87, 0.316], [-1.619, 4.675, 0.316], [-3.239, 1.87, 0.316], [0.0, 1.87, 2.296], [-8.097, -0.935, 2.296], [-9.716, 1.87, 2.296], [-4.858, -0.935, 2.296], [-6.478, 1.87, 2.296], [-1.619, 4.675, 2.296], [-3.239, 1.87, 2.296], [-9.716, 0.0, 2.929], [-6.478, 0.0, 2.929], [-8.097, 2.805, 2.929], [-3.239, 0.0, 2.929], [-4.858, 2.805, 2.929], [0.0, 0.0, 2.929], [-1.619, 2.805, 2.929], [-9.718, -0.003, 4.911], [-6.479, -0.001, 4.908], [-8.098, 2.801, 4.911], [-3.24, -0.001, 4.907], [-4.86, 2.799, 4.912], [-0.001, -0.002, 4.908], [-1.621, 2.799, 4.912], [0.0, 1.866, 5.536], [-8.097, -0.938, 5.529], [-9.719, 1.867, 5.531], [-4.859, -0.937, 5.523], [-6.48, 1.866, 5.537], [-1.621, 4.673, 5.524], [-3.24, 1.865, 5.538], [-4.857, -0.937, 7.501], [-1.625, 4.672, 7.502], [-8.091, -0.941, 7.509], [-9.727, 1.864, 7.512], [-11.331, -0.944, 7.519], [-6.486, 1.861, 7.521], [-3.241, 1.86, 7.524], [-4.865, 2.809, 8.124], [-1.616, 2.808, 8.124], [-8.111, 2.802, 8.134], [-9.706, -0.005, 8.134], [-0.012, 5.598, 8.143], [-6.471, -0.014, 8.142], [-3.242, -0.017, 8.144], [-4.871, 2.804, 10.106], [-1.613, 2.802, 10.106], [-8.124, 2.792, 10.118], [-9.696, -0.016, 10.117], [-0.026, 5.586, 10.129], [-6.46, -0.026, 10.127], [-3.244, -0.028, 10.13], [-3.242, 1.863, 10.71], [-6.499, 1.858, 10.742], [-11.32, -0.945, 10.755], [-9.752, 1.849, 10.825], [-8.069, -0.954, 10.842], [-1.644, 4.648, 10.9], [-4.847, -0.96, 10.906], [-3.274, 0.483, 13.068], [-6.098, 0.481, 13.073], [-0.452, 0.481, 13.076], [-3.277, 3.319, 13.04], [-8.927, 0.483, 13.077], [-8.959, 3.29, 13.077], [-6.122, 3.309, 13.056], [-0.431, 3.304, 13.06], [-4.687, 1.896, 15.196], [-1.866, 1.895, 15.198], [-7.514, 1.889, 15.207], [-10.373, -0.916, 15.21], [-1.855, 4.696, 15.216], [-7.534, -0.917, 15.218], [-10.351, 1.887, 15.216], [-4.694, -0.913, 15.217], [-3.274, 3.292, 17.334], [-6.107, 3.29, 17.337], [-8.943, 3.29, 17.34], [-0.444, 0.489, 17.34], [-3.277, 0.492, 17.339], [-6.108, 0.489, 17.338], [-8.942, 0.486, 17.336], [-0.442, 3.291, 17.334], [-4.692, -0.916, 19.477], [-7.526, -0.917, 19.477], [-10.359, -0.916, 19.476], [-1.858, 1.891, 19.476], [-4.692, 1.89, 19.476], [-7.527, 1.889, 19.475], [-10.361, 1.889, 19.475], [-1.858, 4.695, 19.476], [-6.107, 0.486, 21.604], [-8.942, 0.487, 21.604], [-0.442, 3.294, 21.604], [-3.277, 3.293, 21.606], [-6.111, 3.29, 21.606], [-8.944, 3.291, 21.606], [-0.44, 0.488, 21.606], [-3.273, 0.487, 21.605]]}}, {"contact_face": "(311)", "contact_strains_percent": [0.9, -3.4], "area_angstrom2": 54.5, "formula": "Ag40O54Zn54", "electron_barrier_eV": 0.0, "hole_barrier_eV": 2.5, "interface_energy_J_per_m2": 1.16, "rough_electron_barrier_at_the_opposite_face_eV": 1.06, "k_mesh": [6, 4, 1], "largest_force_eV_per_angstrom": 0.081, "relaxation_settled": true, "thickest_mixed_layer_angstrom": 0.0, "contact_atoms": 40, "contact_atoms_over_3.6_angstrom_from_the_semiconductors": 24, "structure_from_the_learned_potential": {"lattice_angstrom": [[0.0, 5.61, 0.0], [-9.716, 0.0, 0.0], [1.829, -1.565, 36.29]], "species": ["Ag", "Ag", "Ag", "Ag", "Ag", "Ag", "Ag", "Ag", "Ag", "Ag", "Ag", "Ag", "O", "O", "O", "O", "O", "O", "Zn", "Zn", "Zn", "Zn", "Zn", "Zn", "O", "O", "O", "O", "O", "O", "Zn", "Zn", "Zn", "Zn", "Zn", "Zn", "O", "O", "O", "O", "O", "O", "Zn", "Zn", "Zn", "Zn", "Zn", "Zn", "O", "O", "O", "O", "O", "O", "Zn", "Zn", "Zn", "Zn", "Zn", "Zn", "O", "O", "O", "O", "O", "O", "Zn", "Zn", "Zn", "Zn", "Zn", "Zn", "O", "O", "O", "O", "O", "O", "Zn", "Zn", "Zn", "Zn", "Zn", "Zn", "O", "O", "O", "O", "O", "O", "Zn", "Zn", "Zn", "Zn", "Zn", "Zn", "O", "O", "O", "O", "O", "O", "Zn", "Zn", "Zn", "Zn", "Zn", "Zn", "Zn", "O", "O", "O", "O", "Zn", "O", "O", "Zn", "Zn", "Zn", "Zn", "Ag", "Ag", "Ag", "Ag", "Ag", "Ag", "Ag", "Ag", "Ag", "Ag", "Ag", "Ag", "Ag", "Ag", "Ag", "Ag", "Ag", "Ag", "Ag", "Ag", "Ag", "Ag", "Ag", "Ag", "Ag", "Ag", "Ag", "Ag"], "cartesian_positions_angstrom": [[-6.358, 1.969, -15.076], [-6.349, 4.76, -15.076], [-1.498, 4.773, -15.077], [-1.494, 1.955, -15.076], [-3.911, 4.839, -13.296], [-8.805, 4.824, -13.364], [-8.772, 2.031, -13.321], [-3.955, 2.025, -13.348], [-6.373, 6.177, -12.713], [-1.514, 3.376, -12.713], [-6.359, 3.388, -12.592], [-1.486, 0.587, -12.599], [-4.886, 2.809, -10.772], [-0.029, 0.004, -10.772], [-3.209, 0.002, -10.818], [-1.614, 2.804, -10.585], [-8.066, 2.806, -10.816], [-6.472, 5.608, -10.584], [-4.797, 4.672, -10.136], [-9.656, 1.867, -10.137], [-8.141, 4.661, -10.154], [-3.282, 1.856, -10.152], [-1.628, 4.697, -10.042], [-6.487, 1.89, -10.04], [-4.841, 4.672, -8.145], [0.017, 1.868, -8.147], [-3.25, 1.863, -8.155], [-8.109, 4.668, -8.157], [-1.622, 4.687, -8.084], [-6.48, 1.881, -8.083], [-6.479, 5.592, -7.543], [-1.62, 2.788, -7.543], [-8.108, 2.817, -7.492], [-3.25, 5.622, -7.492], [-9.703, 0.008, -7.503], [-4.845, 2.812, -7.502], [-6.477, -0.003, -5.549], [-8.099, 2.808, -5.516], [-3.241, 0.002, -5.518], [-4.855, 2.806, -5.523], [0.003, 0.001, -5.523], [-1.62, 2.802, -5.55], [-8.092, 4.679, -4.907], [-0.006, 1.872, -4.909], [-4.864, 4.676, -4.909], [-6.476, 1.863, -4.916], [-1.619, 4.668, -4.916], [-3.234, 1.873, -4.908], [-8.097, 4.675, -2.929], [0.0, 1.87, -2.929], [-4.858, 4.675, -2.929], [-6.478, 1.87, -2.929], [-1.619, 4.675, -2.929], [-3.239, 1.87, -2.929], [-6.478, 0.0, -2.296], [-8.097, 2.805, -2.296], [-3.239, 0.0, -2.296], [-4.858, 2.805, -2.296], [0.0, 0.0, -2.296], [-1.619, 2.805, -2.296], [-6.478, 0.0, -0.316], [-8.097, 2.805, -0.316], [-3.239, 0.0, -0.316], [-4.858, 2.805, -0.316], [0.0, 0.0, -0.316], [-1.619, 2.805, -0.316], [-8.097, 4.675, 0.316], [0.0, 1.87, 0.316], [-4.858, 4.675, 0.316], [-6.478, 1.87, 0.316], [-1.619, 4.675, 0.316], [-3.239, 1.87, 0.316], [-8.097, 4.675, 2.296], [0.0, 1.87, 2.296], [-4.858, 4.675, 2.296], [-6.478, 1.87, 2.296], [-1.619, 4.675, 2.296], [-3.239, 1.87, 2.296], [-6.478, 0.0, 2.929], [-8.097, 2.805, 2.929], [-3.239, 0.0, 2.929], [-4.858, 2.805, 2.929], [0.0, 0.0, 2.929], [-1.619, 2.805, 2.929], [-6.48, 0.003, 4.917], [-8.093, 2.803, 4.915], [-3.236, -0.001, 4.915], [-4.862, 2.802, 4.915], [-0.004, -0.002, 4.915], [-1.621, 2.809, 4.917], [-8.099, 4.673, 5.518], [-0.0, 1.868, 5.512], [-4.858, 4.673, 5.511], [-6.478, 1.87, 5.535], [-1.62, 4.675, 5.537], [-3.241, 1.868, 5.519], [0.001, 1.866, 7.502], [-3.241, 1.865, 7.512], [-4.857, 4.671, 7.502], [-8.1, 4.671, 7.512], [-1.62, 4.678, 7.537], [-6.478, 1.875, 7.537], [-6.476, 5.598, 8.098], [-1.618, 2.792, 8.101], [-9.708, 0.007, 8.12], [-8.113, 2.806, 8.12], [-4.848, 2.812, 8.12], [-3.254, 0.0, 8.12], [-6.469, 1.862, 10.661], [-1.612, 2.783, 10.095], [-6.469, 5.588, 10.09], [-9.697, 0.009, 10.118], [-4.838, 2.813, 10.12], [-1.612, 4.668, 10.666], [-3.272, -0.008, 10.117], [-8.13, 2.797, 10.119], [-8.104, 4.664, 10.805], [-3.245, 1.858, 10.808], [-4.876, 4.663, 10.865], [-9.733, 1.859, 10.867], [-6.912, 3.227, 12.932], [-2.058, 3.21, 12.932], [-6.917, 0.405, 12.924], [-2.056, 0.423, 12.94], [-4.478, 4.604, 13.569], [-4.499, 1.798, 13.455], [-9.336, 1.8, 13.568], [-9.356, 4.604, 13.453], [-6.954, 4.623, 15.391], [-6.923, 1.817, 15.38], [-2.095, 1.816, 15.4], [-2.066, 4.619, 15.389], [-4.513, 3.207, 16.152], [-4.513, 6.013, 16.146], [-9.372, 3.217, 16.143], [-9.371, 0.41, 16.15], [-2.089, 3.223, 17.892], [-2.091, 0.418, 17.893], [-6.947, 6.023, 17.881], [-6.95, 3.218, 17.88], [0.336, 4.61, 18.701], [0.338, 1.806, 18.701], [-4.521, 1.806, 18.702], [-4.521, 4.61, 18.703], [-6.957, 1.824, 20.404], [-6.951, 4.634, 20.408], [-2.089, 1.831, 20.42], [-2.098, 4.63, 20.42]]}, "structure_relaxed_in_r2scan": {"lattice_angstrom": [[0.0, 5.61, 0.0], [-9.716, 0.0, 0.0], [1.832, -1.57, 36.184]], "species": ["Ag", "Ag", "Ag", "Ag", "Ag", "Ag", "Ag", "Ag", "Ag", "Ag", "Ag", "Ag", "O", "O", "O", "O", "O", "O", "Zn", "Zn", "Zn", "Zn", "Zn", "Zn", "O", "O", "O", "O", "O", "O", "Zn", "Zn", "Zn", "Zn", "Zn", "Zn", "O", "O", "O", "O", "O", "O", "Zn", "Zn", "Zn", "Zn", "Zn", "Zn", "O", "O", "O", "O", "O", "O", "Zn", "Zn", "Zn", "Zn", "Zn", "Zn", "O", "O", "O", "O", "O", "O", "Zn", "Zn", "Zn", "Zn", "Zn", "Zn", "O", "O", "O", "O", "O", "O", "Zn", "Zn", "Zn", "Zn", "Zn", "Zn", "O", "O", "O", "O", "O", "O", "Zn", "Zn", "Zn", "Zn", "Zn", "Zn", "O", "O", "O", "O", "O", "O", "Zn", "Zn", "Zn", "Zn", "Zn", "Zn", "Zn", "O", "O", "O", "O", "Zn", "O", "O", "Zn", "Zn", "Zn", "Zn", "Ag", "Ag", "Ag", "Ag", "Ag", "Ag", "Ag", "Ag", "Ag", "Ag", "Ag", "Ag", "Ag", "Ag", "Ag", "Ag", "Ag", "Ag", "Ag", "Ag", "Ag", "Ag", "Ag", "Ag", "Ag", "Ag", "Ag", "Ag"], "cartesian_positions_angstrom": [[-6.354, 1.982, -15.071], [-6.348, 4.776, -15.072], [-1.496, 4.788, -15.072], [-1.491, 1.972, -15.073], [-3.904, 4.852, -13.3], [-8.803, 4.839, -13.346], [-8.764, 2.043, -13.311], [-3.947, 2.038, -13.337], [-6.363, 6.191, -12.715], [-1.502, 3.387, -12.715], [-6.352, 3.4, -12.598], [-1.486, 0.596, -12.599], [-4.894, 2.803, -10.769], [-0.038, 0.0, -10.768], [-3.206, -0.009, -10.817], [-1.614, 2.794, -10.596], [-8.062, 2.798, -10.814], [-6.472, 5.598, -10.595], [-4.796, 4.666, -10.136], [-9.653, 1.863, -10.136], [-8.147, 4.656, -10.162], [-3.288, 1.849, -10.162], [-1.631, 4.684, -10.04], [-6.488, 1.88, -10.039], [-4.841, 4.672, -8.14], [0.017, 1.867, -8.14], [-3.252, 1.863, -8.157], [-8.11, 4.668, -8.156], [-1.622, 4.683, -8.08], [-6.48, 1.878, -8.079], [-6.48, 5.589, -7.544], [-1.622, 2.785, -7.544], [-8.106, 2.818, -7.494], [-3.248, 5.622, -7.494], [-9.704, 0.007, -7.505], [-4.845, 2.811, -7.504], [-6.478, -0.006, -5.547], [-8.098, 2.806, -5.514], [-3.24, 0.001, -5.515], [-4.855, 2.804, -5.522], [0.003, -0.0, -5.522], [-1.62, 2.799, -5.547], [-8.092, 4.678, -4.91], [-0.005, 1.87, -4.912], [-4.863, 4.675, -4.912], [-6.476, 1.861, -4.919], [-1.618, 4.666, -4.919], [-3.234, 1.873, -4.91], [-8.097, 4.675, -2.929], [0.0, 1.87, -2.929], [-4.858, 4.675, -2.929], [-6.478, 1.87, -2.929], [-1.619, 4.675, -2.929], [-3.239, 1.87, -2.929], [-6.478, 0.0, -2.296], [-8.097, 2.805, -2.296], [-3.239, 0.0, -2.296], [-4.858, 2.805, -2.296], [0.0, 0.0, -2.296], [-1.619, 2.805, -2.296], [-6.478, 0.0, -0.316], [-8.097, 2.805, -0.316], [-3.239, 0.0, -0.316], [-4.858, 2.805, -0.316], [0.0, 0.0, -0.316], [-1.619, 2.805, -0.316], [-8.097, 4.675, 0.316], [0.0, 1.87, 0.316], [-4.858, 4.675, 0.316], [-6.478, 1.87, 0.316], [-1.619, 4.675, 0.316], [-3.239, 1.87, 0.316], [-8.097, 4.675, 2.296], [0.0, 1.87, 2.296], [-4.858, 4.675, 2.296], [-6.478, 1.87, 2.296], [-1.619, 4.675, 2.296], [-3.239, 1.87, 2.296], [-6.478, 0.0, 2.929], [-8.097, 2.805, 2.929], [-3.239, 0.0, 2.929], [-4.858, 2.805, 2.929], [0.0, 0.0, 2.929], [-1.619, 2.805, 2.929], [-6.481, -0.0, 4.914], [-8.097, 2.799, 4.91], [-3.239, -0.006, 4.91], [-4.864, 2.798, 4.91], [-0.006, -0.006, 4.91], [-1.622, 2.805, 4.914], [-8.102, 4.67, 5.526], [-0.002, 1.864, 5.525], [-4.86, 4.669, 5.525], [-6.48, 1.868, 5.545], [-1.622, 4.673, 5.545], [-3.243, 1.865, 5.526], [-0.005, 1.858, 7.506], [-3.249, 1.86, 7.507], [-4.862, 4.663, 7.506], [-8.108, 4.665, 7.507], [-1.626, 4.676, 7.534], [-6.484, 1.872, 7.533], [-6.484, 5.594, 8.116], [-1.626, 2.789, 8.118], [-9.711, -0.002, 8.15], [-8.117, 2.803, 8.146], [-4.852, 2.803, 8.15], [-3.259, -0.002, 8.148], [-6.487, 1.848, 10.709], [-1.632, 2.774, 10.098], [-6.49, 5.579, 10.096], [-9.705, -0.016, 10.144], [-4.846, 2.789, 10.143], [-1.629, 4.653, 10.712], [-3.288, -0.019, 10.136], [-8.147, 2.786, 10.135], [-8.107, 4.648, 10.858], [-3.249, 1.843, 10.859], [-4.897, 4.648, 10.844], [-9.755, 1.843, 10.844], [-6.888, 3.251, 12.957], [-2.041, 3.22, 12.968], [-6.9, 0.416, 12.965], [-2.03, 0.446, 12.96], [-4.451, 4.628, 13.569], [-4.488, 1.822, 13.498], [-9.309, 1.824, 13.569], [-9.346, 4.627, 13.497], [-6.929, 4.629, 15.401], [-6.92, 1.825, 15.392], [-2.071, 1.823, 15.406], [-2.062, 4.628, 15.397], [-4.502, 3.219, 16.134], [-4.5, 6.026, 16.135], [-9.358, 3.223, 16.135], [-9.36, 0.416, 16.133], [-2.085, 3.229, 17.858], [-2.082, 0.42, 17.859], [-6.943, 6.032, 17.852], [-6.94, 3.223, 17.853], [0.346, 4.621, 18.614], [0.338, 1.816, 18.616], [-4.512, 1.816, 18.615], [-4.52, 4.621, 18.617], [-6.942, 1.83, 20.352], [-6.953, 4.639, 20.351], [-2.094, 1.835, 20.358], [-2.085, 4.635, 20.36]]}}, {"contact_face": "(111)", "contact_strains_percent": [-3.4, -3.4], "area_angstrom2": 27.3, "formula": "Ag23O27Zn27", "electron_barrier_eV": -0.13, "hole_barrier_eV": 2.63, "interface_energy_J_per_m2": 1.06, "rough_electron_barrier_at_the_opposite_face_eV": 1.26, "k_mesh": [6, 6, 1], "largest_force_eV_per_angstrom": 0.043, "relaxation_settled": true, "thickest_mixed_layer_angstrom": 0.0, "contact_atoms": 23, "contact_atoms_over_3.6_angstrom_from_the_semiconductors": 16, "structure_from_the_learned_potential": {"lattice_angstrom": [[0.0, 5.61, 0.0], [-4.858, -2.805, 0.0], [-1.573, -3.325, 38.295]], "species": ["Ag", "Ag", "Ag", "Ag", "Ag", "Ag", "Ag", "O", "O", "O", "Zn", "Zn", "Zn", "O", "O", "O", "Zn", "Zn", "Zn", "O", "O", "O", "Zn", "Zn", "Zn", "O", "O", "O", "Zn", "Zn", "Zn", "O", "O", "O", "Zn", "Zn", "Zn", "O", "O", "O", "Zn", "Zn", "Zn", "O", "O", "O", "Zn", "Zn", "Zn", "O", "O", "O", "Zn", "Zn", "Zn", "O", "O", "O", "Zn", "Zn", "Zn", "Ag", "Ag", "Ag", "Ag", "Ag", "Ag", "Ag", "Ag", "Ag", "Ag", "Ag", "Ag", "Ag", "Ag", "Ag", "Ag"], "cartesian_positions_angstrom": [[-1.627, 2.317, -15.391], [-4.025, -1.795, -15.254], [-4.092, 1.009, -15.246], [-1.629, -0.452, -15.104], [-3.394, -0.146, -12.876], [-4.713, 2.671, -12.875], [-1.613, 3.118, -12.858], [-3.242, -0.005, -10.692], [-1.618, 2.813, -10.686], [-4.854, 2.801, -10.689], [-3.23, 1.863, -10.118], [-0.007, 1.864, -10.115], [-1.619, 4.685, -10.103], [-3.236, 1.869, -8.127], [-4.859, -0.935, -8.125], [-1.619, 4.678, -8.118], [-1.62, 2.805, -7.515], [-4.855, 2.805, -7.514], [-3.242, 0.001, -7.513], [-3.239, 0.001, -5.526], [0.001, 0.001, -5.527], [-1.619, 2.806, -5.528], [-0.0, 1.87, -4.914], [-1.619, 4.675, -4.915], [-3.238, 1.87, -4.914], [0.0, 1.87, -2.929], [-1.619, 4.675, -2.929], [-3.239, 1.87, -2.929], [-3.239, 0.0, -2.296], [0.0, 0.0, -2.296], [-1.619, 2.805, -2.296], [-3.239, 0.0, -0.316], [0.0, 0.0, -0.316], [-1.619, 2.805, -0.316], [0.0, 1.87, 0.316], [-1.619, 4.675, 0.316], [-3.239, 1.87, 0.316], [0.0, 1.87, 2.296], [-1.619, 4.675, 2.296], [-3.239, 1.87, 2.296], [-3.239, 0.0, 2.929], [0.0, 0.0, 2.929], [-1.619, 2.805, 2.929], [-3.235, -0.002, 4.917], [-0.001, -0.002, 4.916], [-1.618, 2.807, 4.917], [0.0, 1.868, 5.518], [-1.619, 4.673, 5.533], [-3.238, 1.868, 5.519], [-3.237, 1.868, 7.511], [-4.856, -0.938, 7.51], [-1.617, -0.937, 7.532], [-3.246, 0.002, 8.114], [-1.618, 2.792, 8.115], [-4.848, -2.803, 8.115], [-3.249, 0.002, 10.111], [-1.617, 2.787, 10.112], [-4.844, 2.808, 10.112], [-1.618, 4.671, 10.687], [-4.856, -0.94, 10.827], [-3.237, 1.864, 10.823], [-4.024, 0.457, 13.163], [-4.016, 3.263, 13.165], [-1.594, 1.85, 13.165], [-1.588, 4.659, 13.318], [-4.827, -0.95, 15.638], [-4.818, 1.855, 15.693], [-2.402, 0.458, 15.689], [-2.402, 3.249, 15.689], [-3.209, -0.951, 18.112], [-0.776, 0.458, 18.121], [-3.203, 1.855, 18.139], [-0.775, 3.253, 18.118], [-4.026, 3.244, 20.571], [-1.583, 4.662, 20.543], [-4.018, 0.457, 20.563], [-1.594, 1.862, 20.613]]}, "structure_relaxed_in_r2scan": {"lattice_angstrom": [[0.0, 5.61, 0.0], [-4.858, -2.805, 0.0], [-1.559, -3.325, 38.278]], "species": ["Ag", "Ag", "Ag", "Ag", "Ag", "Ag", "Ag", "O", "O", "O", "Zn", "Zn", "Zn", "O", "O", "O", "Zn", "Zn", "Zn", "O", "O", "O", "Zn", "Zn", "Zn", "O", "O", "O", "Zn", "Zn", "Zn", "O", "O", "O", "Zn", "Zn", "Zn", "O", "O", "O", "Zn", "Zn", "Zn", "O", "O", "O", "Zn", "Zn", "Zn", "O", "O", "O", "Zn", "Zn", "Zn", "O", "O", "O", "Zn", "Zn", "Zn", "Ag", "Ag", "Ag", "Ag", "Ag", "Ag", "Ag", "Ag", "Ag", "Ag", "Ag", "Ag", "Ag", "Ag", "Ag", "Ag"], "cartesian_positions_angstrom": [[-1.635, 2.347, -15.408], [-4.033, -1.777, -15.261], [-4.092, 1.023, -15.24], [-1.631, -0.422, -15.094], [-3.433, -0.194, -12.883], [-4.67, 2.638, -12.883], [-1.596, 3.143, -12.875], [-3.242, -0.008, -10.705], [-1.618, 2.81, -10.706], [-4.853, 2.797, -10.703], [-3.229, 1.862, -10.118], [-0.009, 1.862, -10.115], [-1.619, 4.682, -10.103], [-3.237, 1.868, -8.127], [-4.86, -0.937, -8.125], [-1.62, 4.676, -8.118], [-1.62, 2.804, -7.512], [-4.855, 2.803, -7.513], [-3.242, -0.001, -7.512], [-3.24, -0.0, -5.526], [0.001, -0.0, -5.526], [-1.62, 2.804, -5.526], [-0.0, 1.869, -4.914], [-1.619, 4.675, -4.915], [-3.239, 1.869, -4.914], [0.0, 1.87, -2.929], [-1.619, 4.675, -2.929], [-3.239, 1.87, -2.929], [-3.239, 0.0, -2.296], [0.0, 0.0, -2.296], [-1.619, 2.805, -2.296], [-3.239, 0.0, -0.316], [0.0, 0.0, -0.316], [-1.619, 2.805, -0.316], [0.0, 1.87, 0.316], [-1.619, 4.675, 0.316], [-3.239, 1.87, 0.316], [0.0, 1.87, 2.296], [-1.619, 4.675, 2.296], [-3.239, 1.87, 2.296], [-3.239, 0.0, 2.929], [0.0, 0.0, 2.929], [-1.619, 2.805, 2.929], [-3.234, -0.004, 4.914], [-0.003, -0.004, 4.914], [-1.619, 2.808, 4.914], [0.001, 1.868, 5.52], [-1.618, 4.673, 5.543], [-3.238, 1.868, 5.52], [-3.237, 1.867, 7.505], [-4.856, -0.938, 7.504], [-1.617, -0.938, 7.537], [-3.25, 0.004, 8.128], [-1.617, 2.786, 8.129], [-4.843, -2.8, 8.13], [-3.253, 0.004, 10.118], [-1.616, 2.781, 10.119], [-4.838, 2.81, 10.12], [-1.617, 4.671, 10.644], [-4.856, -0.94, 10.856], [-3.235, 1.864, 10.854], [-4.033, 0.448, 13.167], [-4.022, 3.254, 13.168], [-1.601, 1.839, 13.169], [-1.597, 4.651, 13.305], [-4.833, -0.96, 15.646], [-4.828, 1.847, 15.689], [-2.41, 0.449, 15.69], [-2.406, 3.242, 15.691], [-3.208, -0.947, 18.097], [-0.776, 0.462, 18.105], [-3.203, 1.861, 18.126], [-0.775, 3.258, 18.105], [-4.016, 3.258, 20.551], [-1.576, 4.676, 20.514], [-4.011, 0.472, 20.536], [-1.585, 1.876, 20.599]]}}], "notes_on_the_results": {"notes": ["at electron barriers under 0.37 eV the Fermi level is inside r²SCAN's own conduction band, whose electrons may hold the barrier up"]}, "run_times": ["structure search with the learned potential PET-MAD, 6 runs (77 to 182 atoms): 290 to 996 s each on 16 vCPUs (AMD EPYC).", "r²SCAN relaxation in our DFT code, 4 runs (77 to 182 atoms): 132 to 406 s each on 16 vCPUs (AMD EPYC).", "r²SCAN single point in our DFT code (180 atoms): 1,363 s on 16 vCPUs (AMD EPYC).", "r²SCAN single point in our DFT code, 3 runs (77 to 182 atoms): 100 to 482 s each on 16 vCPUs (AMD EPYC, Intel Xeon)."]}